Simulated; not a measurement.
{"formula": "C10H6AgNO2", "space_group": "C2/c", "property": "electric field gradients and quadrupole couplings", "method": {"name": "r²SCAN+rVV10", "program": "dft", "known_error": "In our tests on 74 crystals, 83 quadrupole couplings of various elements lay typically 10% from the measured ones, and within 25% four times in five, though small ones can be far off."}, "notes": ["The gradients are for atoms at rest. Vzz is the tensor's principal value of largest size. A coupling is the size of eQVzz/h, for the isotope's tabulated quadrupole moment Q (Stone, IAEA, INDC(NDS)-0833, 2021). A site's number counts its element's sites in the structure's order.", "Our tests had no ²H, and no ¹⁴N in a molecule. Where water or a CH₃, NH₃ or NH₄ group turns, a measured coupling is an average, and can be far smaller.", "The remaining notes are on the crystal's structure and ground state.", "r²SCAN+rVV10 puts Cu's and Ag's filled d levels too high, so such a compound's gap is typically 0.6 to 1.1 eV too narrow, and can close."], "caution": "Some of these results are doubtful; see the notes after them.", "values": {"sites": {"Ag": {"Vzz_1e21_V_per_m2": 15.4, "asymmetry": 0.41}, "C1": {"Vzz_1e21_V_per_m2": 3.54, "asymmetry": 0.58}, "C2": {"Vzz_1e21_V_per_m2": 2.61, "asymmetry": 0.27}, "C3": {"Vzz_1e21_V_per_m2": 3.86, "asymmetry": 0.19}, "C4": {"Vzz_1e21_V_per_m2": 3.48, "asymmetry": 0.3}, "C5": {"Vzz_1e21_V_per_m2": 2.6, "asymmetry": 0.9}, "C6": {"Vzz_1e21_V_per_m2": 2.74, "asymmetry": 0.1}, "C7": {"Vzz_1e21_V_per_m2": 2.92, "asymmetry": 0.27}, "C8": {"Vzz_1e21_V_per_m2": 2.49, "asymmetry": 0.48}, "C9": {"Vzz_1e21_V_per_m2": 3.32, "asymmetry": 0.19}, "C10": {"Vzz_1e21_V_per_m2": 3.37, "asymmetry": 0.17}, "O1": {"Vzz_1e21_V_per_m2": -11.7, "asymmetry": 0.69, "isotope": "17O", "quadrupole_coupling_size_MHz": 7.26, "highest_NQR_line_MHz": 2.02}, "O2": {"Vzz_1e21_V_per_m2": -11.0, "asymmetry": 0.83, "isotope": "17O", "quadrupole_coupling_size_MHz": 6.82, "highest_NQR_line_MHz": 1.85}, "N": {"Vzz_1e21_V_per_m2": -7.54, "asymmetry": 0.16, "Vzz_axis": "at 56° to its shortest bond (to C)", "isotope": "14N", "quadrupole_coupling_size_MHz": 3.73, "highest_NQR_line_MHz": 2.94}, "H1": {"Vzz_1e21_V_per_m2": 2.68, "asymmetry": 0.07, "isotope": "2H", "quadrupole_coupling_size_MHz": 0.185, "highest_NQR_line_MHz": 0.142}, "H2": {"Vzz_1e21_V_per_m2": 2.95, "asymmetry": 0.06, "isotope": "2H", "quadrupole_coupling_size_MHz": 0.204, "highest_NQR_line_MHz": 0.156}, "H3": {"Vzz_1e21_V_per_m2": 2.85, "asymmetry": 0.04, "isotope": "2H", "quadrupole_coupling_size_MHz": 0.197, "highest_NQR_line_MHz": 0.15}, "H4": {"Vzz_1e21_V_per_m2": 2.78, "asymmetry": 0.06, "isotope": "2H", "quadrupole_coupling_size_MHz": 0.192, "highest_NQR_line_MHz": 0.147}, "H5": {"Vzz_1e21_V_per_m2": 2.89, "asymmetry": 0.03, "isotope": "2H", "quadrupole_coupling_size_MHz": 0.2, "highest_NQR_line_MHz": 0.151}, "H6": {"Vzz_1e21_V_per_m2": 2.82, "asymmetry": 0.05, "isotope": "2H", "quadrupole_coupling_size_MHz": 0.195, "highest_NQR_line_MHz": 0.148}}}, "structure": {"cell": {"a": 12.835, "b": 14.224, "c": 9.108, "beta": 106.2}, "sites": [["Ag", "8f", 0.0201, 0.0875, 0.4413], ["C", "8f", 0.0336, 0.3, 0.5381], ["C", "8f", 0.0609, 0.3946, 0.5722], ["C", "8f", 0.1296, 0.4382, 0.5028], ["C", "8f", 0.141, 0.0792, 0.8514], ["C", "8f", 0.1414, 0.2904, 0.3741], ["C", "8f", 0.1721, 0.3867, 0.4009], ["C", "8f", 0.1853, 0.2376, 0.2743], ["C", "8f", 0.2151, 0.1253, 0.7714], ["C", "8f", 0.245, 0.221, 0.7965], ["C", "8f", 0.244, 0.4271, 0.3271], ["O", "8f", 0.1063, 0.1291, 0.942], ["O", "8f", 0.1214, 0.007, 0.324], ["N", "8f", 0.0714, 0.2491, 0.4429], ["H", "8f", 0.0219, 0.2639, 0.9101], ["H", "8f", 0.0271, 0.4322, 0.6516], ["H", "8f", 0.1523, 0.5112, 0.5257], ["H", "8f", 0.1633, 0.1639, 0.256], ["H", "8f", 0.2118, 0.2617, 0.8734], ["H", "8f", 0.2331, -0.0005, 0.6533]], "relaxed_in": "r²SCAN+rVV10", "starting_structure": "a measured one from the Crystallography Open Database"}, "ground_state": {"method": "r²SCAN+rVV10", "program": "dft", "energy_above_hull_meV_per_atom": 230, "magnetic_order": "none"}, "notes_on_the_results": {"notes": ["By Löwdin's projections, N's p orbital along the axis of Vzz holds 1.59 electrons, and the two across it 1.17 each on average. These counts move charge from anions to cations, so they compare only between sites with like neighbours, and to about 0.03 electron. In our tests such counts followed large changes of a gradient, but not always those of about 10%.", "Where the asymmetry is near 1, Vzz's sign and axis say little.", "The remaining notes are on the crystal's structure and ground state.", "Its volume ends 6% smaller than in the measured structure from which it began. The calculation leaves out thermal and zero-point expansion."]}, "run_times": {"this_property": ["r²SCAN+rVV10 single point with electric field gradients (80 atoms, 60 k-points): 33 s on 16 vCPUs (AMD EPYC).", "r²SCAN+rVV10 single point (80 atoms, 60 k-points): 55 s on 16 vCPUs (AMD EPYC).", "Together these used 23 vCPU-minutes."]}}